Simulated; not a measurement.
{"formula": "Y6TeSe3S2", "space_group": "C2/m", "property": "electric field gradients and quadrupole couplings", "method": {"name": "r²SCAN", "program": "dft", "known_error": "In our tests on 74 crystals, 83 quadrupole couplings of various elements lay typically 10% from the measured ones, and within 25% four times in five, though small ones can be far off."}, "notes": ["The gradients are for atoms at rest. Vzz is the tensor's principal value of largest size. A coupling is the size of eQVzz/h, for the isotope's tabulated quadrupole moment Q (Stone, IAEA, INDC(NDS)-0833, 2021). A site's number counts its element's sites in the structure's order.", "Spin–orbit coupling is left out, which can move the gradients at and beside Te. In our tests it moved some heavy elements' by next to nothing, and Bi's in Bi₂Se₃ by over half."], "caution": "Some of these results are doubtful; see the notes after them.", "structure": {"cell": {"a": 17.797, "b": 4.056, "c": 8.192, "beta": 103.64}, "sites": [["Y", "4i", 0.1716, 0, 0.5704], ["Y", "4i", 0.1746, 0, 0.1138], ["Y", "4i", 0.4877, 0, 0.7254], ["Te", "2a", 0, 0, 0], ["Se", "2c", 0, 0, 0.5], ["Se", "4i", 0.3384, 0, 0.1645], ["S", "4i", 0.3298, 0, 0.6609]], "relaxed_in": "r²SCAN", "starting_structure": "a calculated one from the Alexandria database"}, "values": {"sites": {"Y1": {"Vzz_1e21_V_per_m2": -0.78, "asymmetry": 0.26}, "Y2": {"Vzz_1e21_V_per_m2": -1.36, "asymmetry": 0.42}, "Y3": {"Vzz_1e21_V_per_m2": 2.37, "asymmetry": 0.2}, "Te": {"Vzz_1e21_V_per_m2": 4.55, "asymmetry": 0.14}, "Se1": {"Vzz_1e21_V_per_m2": 4.41, "asymmetry": 0.33}, "Se2": {"Vzz_1e21_V_per_m2": 2.34, "asymmetry": 0.54}, "S": {"Vzz_1e21_V_per_m2": -0.65, "asymmetry": 0.2, "Vzz_axis": "at 29° to its shortest bond (to Y)", "isotope": "33S", "quadrupole_coupling_size_MHz": 1.09, "highest_NQR_line_MHz": 0.548}}}, "ground_state": {"method": "r²SCAN", "program": "dft", "energy_above_hull_meV_per_atom": 55, "magnetic_order": "none"}, "notes_on_the_results": {"notes": ["By Löwdin's projections, S's p orbital along the axis of Vzz holds 1.56 electrons, and the two across it 1.56 each on average. These counts move charge from anions to cations, so they compare only between sites with like neighbours, and to about 0.03 electron. In our tests an imbalance of under 0.2 electron followed the gradient poorly.", "At Y1, Y2, Y3, Te, Se1 and Se2, a coarser mesh of k-points may change the gradient by up to a quarter, or by 0.04 × 10²¹ V/m² where it is small."]}, "run_times": {"this_property": ["r²SCAN single point with electric field gradients, 2 runs (12 atoms): 15 s (288 k-points) and 27 s (756 k-points) on 16 vCPUs (AMD EPYC).", "r²SCAN single point (12 atoms, 288 k-points): 20 s on 16 vCPUs (AMD EPYC).", "Together these used 17 vCPU-minutes."]}}